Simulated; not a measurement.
{"defect": "a vacancy of O", "passivant": "N", "place": "1.7 Å into the amorphous Al₂O₃ from interface 1, monolayer WSe₂ under amorphous Al₂O₃", "stack": "amorphous Al₂O₃ on monolayer WSe₂", "series": ["the passivants of one O vacancy (at O147, a vacancy of O) in a stack of amorphous Al₂O₃ on monolayer WSe₂, by the passivant"], "model": "The clean cell has 220 atoms and is 13.2 × 11.4 Å in the plane. It repeats 6 Å of monolayer WSe₂ and 13 Å of amorphous Al₂O₃, with no vacuum. The periodic stack alternates unstrained monolayer WSe₂ with amorphous Al₂O₃, whose outermost O atoms are 11 Å apart, across van der Waals gaps. The oxide's faces have 2.7 H atoms per nm², in six hydroxyl groups and one water molecule that is bound to Al. The oxide was melted and quenched alone, between flat walls, on the learned potential NEP89, and then annealed on the learned potential PET-MAD, while a restraint kept the film from polarising along the normal. This one was chosen from 8 that r²SCAN+rVV10 relaxed, by their energies, gaps, built-in fields and odd coordinations. r²SCAN+rVV10 aged it by keeping whichever of 126 local disturbances lowered it, and relaxed its atoms and its period. It is one model of many possible local structures.", "method": "Plane-wave PAW DFT in our DFT code, with waves that fade out about a cutoff of 510 eV and end at 561, the one k-point (¼, ¼, ¼) and 0.01 eV of Gaussian smearing. The meta-GGA r²SCAN and the screened hybrid HSE06 each relaxed all the atoms, at a fixed lattice. In this stack r²SCAN has rVV10 and HSE06 has D3(BJ), and the others have no dispersion. In the model that corrects for periodic images, the sheet has its bulk crystal's permittivities over one layer's spacing, and a further 0.6 Å of vacuum, with smoothed edges, parts it from the insulator on each side. That width was fitted to the far atoms' potentials in 58 charged states of such stacks with glasses, and in five with h-BN. The learned potential PET-MAD, which knows no charge, relaxed 56 starts of the bare defect and 94 with the passivant, and proposed their forms. Rough neutral single points, and then the relaxed states' orbitals, suggested which charges could be stable with the Fermi level between about -1.6 and 3.0 eV on HSE06's scale below. No charge past ±4 was tried, nor past ±2 in a cell that differs from the clean one only by an O atom or an added H. r²SCAN relaxed the likeliest forms, and any that were built by rule, with the charge +2, +1 or 0 when bare and +3, +2, +1, 0 or −1 with the passivant. In each charge that the bare defect or the passivated one held, it also relaxed any new form among the lowest two that another learned potential found from those forms and 32 or more distortions. For the bare and the passivated defect that search had two rounds, whose starts and forms are counted together, repeats included. The second had more and other distortions, and handed up to twice as many forms to r²SCAN. HSE06 relaxed the lowest of them, and further starts. Each charge's lowest state was then solved again with a free spin and a search for lower electronic states. A charge counts only if it stays at the defect, and its periodic images are removed by this study's own solution of Komsa and Pasquarello's model for layered dielectrics. The single points are only of the charges that HSE06 holds. So small a cell can't show a shallow level. A layer's band edges are calculated apart, in the same functional on a k-mesh, and lined up by the potential at its inner atoms. They are the bulk material's, and lack a thin layer's confinement, though a monolayer's are those of the lone sheet. A crystal's have r²SCAN's shift from spin–orbit coupling, which nothing else has, and a glass's lie in the tails of its bands. No energy has vibrations or temperature.", "known_errors": "Against 10 measured activation energies of H₂'s reaction with dangling bonds and of the H's loss, with zero-point terms, HSE06 was 0.35 eV off on average (16% of their size). That missed our marks, but beat predicting no change between like cases. The others' mean misses were: HISS 0.36 eV (17%), r²SCAN 0.39 eV (18%). At the Si and Ge of a channel, its barriers counted from H₂ in the gas were on average 0.33 eV too low (21%), and its energies to free an H atom 0.48 eV too high (18%). Some of the measured barriers count from H₂ dissolved in the oxide, which could move that first error by 0.1 eV (6%) either way. Those are all in Si, SiGe, SiC or SiO₂, and no other material's, passivant's or step's energy was checked. r²SCAN's anharmonic X–H stretches were on average 2.6% from 12 measured ones, some of them on free surfaces. That failed our check, as it did no better between like cases than predicting no change. Against 10 measured levels of dangling bonds at Si and SiC under SiO₂, HSE06 was 0.58 eV off on average (28% of the gap). That failed our check, as it did no better between like cases than predicting no change. On Si its +1/0 levels were on average 0.31 eV too low (28%), and its 0/−1 levels 0.13 eV too high (12%). On SiC those of a C adatom over a second-layer C, which may not be the measured centre, were 2.01 eV too high (62%). Against 46 measured levels of main-group defects in bulk crystals, placed in the middle of such stacks' channels, HSE06 gave a value for 43, and was 0.13 eV off on average (7% of the gap). That missed our marks, but beat predicting no change between like cases. Against 24 measured levels of transition metals placed likewise, HSE06 was 0.18 eV off on average (13% of the gap). That passed our check. Against 9 measured levels in insulators, which are less surely assigned, HSE06 gave a value for 7, and was 0.54 eV off on average (8% of the insulator's calculated gap), mostly too low. That missed our marks, but beat predicting no change between like cases. Against 36 measured valence offsets at insulators, HSE06 was 0.73 eV off on average (36% of their size), mostly too low. That missed our marks, but beat predicting no change between like cases. HSE06's isotropic hyperfine couplings were a median of 22% from 9 measured ones. That missed our marks, but beat predicting no change between like cases. A 4×4 k-mesh moved r²SCAN's formation energies of seven defects by up to 0.03 eV (about 1%) in a stack on Si that is 12 Å wide, and a Si vacancy's by 0.18 eV (about 5%) in one of 11 Å. The search for forms had one round unless the method says two, and it can miss a lower one, above all in a glass. After one round, a harder search put some charge over 0.1 eV lower in r²SCAN in 18 of 70 random defects, by 0.55 eV on average (19% of those formation energies) and up to 1.3. After two, a third round did so in 8 of 50 others, by 0.47 eV on average (23% of those formation energies) and up to 1.0. A state with fewer than two unpaired electrons had our DFT code's light search for lower electronic states, and its standard one lowered none of 180 such states. In 139 defects, VASP's r²SCAN levels on the same structures differed by 0.02 eV on average (0.8% of the first layer's HSE06 gap). In 73 cases drawn at random, a wider search from another seed found a passivated form over 0.1 eV lower in r²SCAN for 21, by up to 3.44 eV (74% of its binding energy). In 69 cases, VASP's r²SCAN binding energy on the same structures differed by 0.03 eV on average (0.5%).", "notes": ["At a level outside the gap of monolayer WSe₂, one of the two charges would in time give its carrier to those bands. It stays at the defect here, since this thin cell's gap is wider or its own atoms hold it.", "Bare: In charge +2 the atoms ended in different forms in HSE06 and r²SCAN, so part of their difference is one of structure.", "Bare: No vacancy was annealed. An ionic glass can close up around an ionised one, so charge +2 may reach lower forms, which would raise its levels. In two bulk cells of amorphous IGZO, anneals gained 0.5 to 0.9 eV, though much of that may have been the glass's own ageing.", "Bare: The defect may have further levels in its own layer's wider gap, since a charge whose orbital lies in the bands of monolayer WSe₂ can't be kept on it here.", "With the passivant: In charge +1 the atoms ended in different forms in HSE06 and r²SCAN, so part of their difference is one of structure.", "With the passivant: The defect may have further levels in its own layer's wider gap, since a charge whose orbital lies in the bands of monolayer WSe₂ can't be kept on it here."], "conventions": "Edges, levels and orbitals count from each functional's own valence edge of monolayer WSe₂, where that layer comes nearest to the bare defect. A built-in field makes that edge vary with depth, which moves any energy that changes the charge. A binding energy is what it takes to remove the passivant, and a reaction energy is negative where passivation gives energy off. An energy at an edge or at mid-gap has the Fermi level there in monolayer WSe₂, and each defect in its lowest held charge. Atoms keep their numbers in the clean stack, added ones follow those, and z runs across the layers. Each near atom is at its periodic image nearest the defect, so a bond may cross the cell's edge. An IAO charge is an atom's charge in our DFT code's intrinsic atomic orbitals.", "band_edges_eV": {"HSE06": {"monolayer WSe₂": {"valence": 0.0, "conduction": 1.75}, "amorphous Al₂O₃": {"valence": -2.39, "conduction": 3.05}}, "HISS": {"monolayer WSe₂": {"valence": 0.0, "conduction": 1.82}, "amorphous Al₂O₃": {"valence": -2.98, "conduction": 3.53}}, "TASK": {"monolayer WSe₂": {"valence": 0.0, "conduction": 1.49}, "amorphous Al₂O₃": {"valence": -1.87, "conduction": 4.25}}, "r²SCAN": {"monolayer WSe₂": {"valence": 0.0, "conduction": 1.41}, "amorphous Al₂O₃": {"valence": -1.73, "conduction": 2.57}}}, "binding_energy_eV": {"against a free N atom": {"with both in charge +1": {"HSE06": 4.53, "HISS": 4.28, "r²SCAN": 4.25}, "with both in charge 0": {"HSE06": 4.77, "HISS": 4.48, "r²SCAN": 4.86}, "at the valence edge": {"HSE06": 4.73, "HISS": 4.14, "r²SCAN": 5.24}, "at mid-gap": {"HSE06": 5.89, "HISS": 5.51, "r²SCAN": 5.94}, "at the conduction edge": {"HSE06": 6.77, "HISS": 6.42, "r²SCAN": 6.65}}}, "reaction_energy_at_mid-gap_eV": {"exchanging atoms with N₂ molecules": {"HSE06": -0.98, "HISS": -0.82, "r²SCAN": -1.15}, "from NH₃, giving off 3/2 H₂": {"HSE06": 0.13, "HISS": 0.41, "r²SCAN": -0.15}}, "effect on the gap of monolayer WSe₂": {"bare, it has a deep level in the gap; with the passivant, it has the charge −1 across the gap, as a fixed charge or an ionised acceptor": ["HSE06", "HISS", "TASK"], "bare, it is neutral across the gap; with the passivant, it has the charge −1 across the gap, as a fixed charge or an ionised acceptor": ["r²SCAN"]}, "lowest_held_charges_as_the_Fermi_level_rises_through_that_gap": {"bare": {"HSE06": ["+2", "0"], "HISS": ["+2", "0"], "TASK": ["+2", "+1", "0"], "r²SCAN": ["0"]}, "passivated": {"HSE06": ["−1"], "HISS": ["−1"], "TASK": ["−1"], "r²SCAN": ["−1"]}}, "charge_transition_levels_eV": {"bare": {"+2/+1, which are never the lowest together in HSE06": {"HSE06": 0.37, "HISS": 0.52, "TASK": 0.13, "r²SCAN": 0.01}, "+2/0": {"HSE06": 0.14, "HISS": 0.23, "TASK": 0.26, "r²SCAN": -0.05}, "+1/0, which are never the lowest together in HSE06": {"HSE06": -0.08, "HISS": -0.06, "TASK": 0.39, "r²SCAN": -0.11}}, "passivated": {"+1/0": {"HSE06": -0.31, "HISS": -0.26, "TASK": -0.88, "r²SCAN": -0.72}, "0/−1": {"HSE06": -0.25, "HISS": -0.12, "TASK": -0.48, "r²SCAN": -0.38}}}, "agreement_of_the_functionals": {"spread_of_the_binding_energy_at_mid-gap": "0.43 eV, or 7% of HSE06's binding energy", "all_give_the_reaction_with_the_elements_one_sign": true}, "bare_at_mid-gap_in_HSE06": [{"charge": "0", "net_spin_moment_mu_B": 0, "atoms": [{"atom": "Al106", "bonds_angstrom": {"O184": 1.819, "O116": 1.875, "O191": 2.026, "Al98": 2.618}, "bond_angles_degrees": [77.0, 84.0, 103.6, 113.5, 114.3, 141.7], "iao_charge": 0.85, "iao_charge_in_the_clean_stack": 1.32}, {"atom": "Al98", "bonds_angstrom": {"O193": 1.762, "O176": 1.788, "O128": 1.839, "Al106": 2.618}, "bond_angles_degrees": [90.0, 103.1, 103.5, 103.8, 110.5, 138.7], "iao_charge": 0.97, "iao_charge_in_the_clean_stack": 1.36}, {"atom": "Al92", "bonds_angstrom": {"O114": 1.698, "O208": 1.778, "O116": 1.802, "O115": 1.85}, "bond_angles_degrees": [94.0, 97.4, 109.5, 112.5, 112.7, 131.0], "iao_charge": 1.33, "iao_charge_in_the_clean_stack": 1.32}], "distances_across_the_defect_angstrom": {"Al106–Al98": 2.62, "Al106–Al92": 3.05, "Al98–Al92": 3.29}, "new_bonds_angstrom": {"Al98–Al106": 2.62}, "largest_move_of_a_host_atom_angstrom": {"within 5 Å": 0.42, "beyond": 0.34}, "localised_orbitals": [{"eV": -1.04, "spin": "both", "filling": 1.0, "share_on_the_near_atoms": 0.54, "largest_shares": {"Al106": 0.18, "Al98": 0.15, "O156": 0.05, "W23": 0.03}}], "included_correction_for_periodic_images_eV": 0.0}], "passivated_in_HSE06": [{"charge": "+1", "net_spin_moment_mu_B": 0, "atoms": [{"atom": "N221", "bonds_angstrom": {"O156": 1.516, "Al106": 1.777, "Al98": 1.856}, "bond_angles_degrees": [111.5, 116.0, 128.9], "iao_charge": -0.69}, {"atom": "Al104", "bonds_angstrom": {"O209": 1.786, "O210": 1.794, "O183": 1.826, "O201": 1.837}, "bond_angles_degrees": [83.5, 100.0, 101.6, 101.9, 114.7, 147.8], "iao_charge": 1.36, "iao_charge_in_the_clean_stack": 1.34}, {"atom": "O138", "bonds_angstrom": {"Al75": 1.781, "Al102": 1.87, "Al95": 1.888}, "bond_angles_degrees": [101.7, 119.1, 125.7], "iao_charge": -0.89, "iao_charge_in_the_clean_stack": -0.87}, {"atom": "Al106", "bonds_angstrom": {"O184": 1.76, "N221": 1.777, "O116": 1.788, "Se30": 2.512}, "bond_angles_degrees": [99.0, 104.6, 105.4, 110.4, 114.3, 122.0], "iao_charge": 1.13, "iao_charge_in_the_clean_stack": 1.32}, {"atom": "O191", "bonds_angstrom": {"Al78": 1.762, "Al110": 1.856, "Al109": 1.886}, "bond_angles_degrees": [91.5, 113.9, 152.3], "iao_charge": -0.91, "iao_charge_in_the_clean_stack": -0.87}], "new_bonds_angstrom": {"Se30–Al106": 2.51, "Al98–N221": 1.86, "Al106–N221": 1.78, "O156–N221": 1.52}, "broken_bonds_angstrom": {"Al104–O138": 2.51, "Al106–O191": 2.76}, "largest_move_of_a_host_atom_angstrom": {"within 5 Å": 0.68, "beyond": 0.97}, "included_correction_for_periodic_images_eV": 0.13}, {"charge": "0", "net_spin_moment_mu_B": 1, "atoms": [{"atom": "N221", "bonds_angstrom": {"Al98": 1.823, "Al106": 1.834, "Al92": 2.056}, "bond_angles_degrees": [95.5, 117.3, 133.3], "iao_charge": -0.76}, {"atom": "Al106", "bonds_angstrom": {"O184": 1.756, "O116": 1.784, "N221": 1.834, "Se30": 2.522}, "bond_angles_degrees": [85.3, 100.4, 103.1, 107.5, 118.8, 138.8], "iao_charge": 1.15, "iao_charge_in_the_clean_stack": 1.32}, {"atom": "O191", "bonds_angstrom": {"Al78": 1.79, "Al110": 1.843, "Al109": 1.86}, "bond_angles_degrees": [90.5, 109.3, 155.6], "iao_charge": -0.9, "iao_charge_in_the_clean_stack": -0.87}], "new_bonds_angstrom": {"Se30–Al106": 2.52, "Al85–O114": 1.98, "Al92–N221": 2.06, "Al98–N221": 1.82, "Al106–N221": 1.83}, "broken_bonds_angstrom": {"Al106–O191": 2.76}, "largest_move_of_a_host_atom_angstrom": {"within 5 Å": 0.99, "beyond": 0.89}, "hirshfeld_spins": {"N221": 0.74}, "hyperfine_couplings_MHz": [{"atom": "N221", "isotope": "N-14", "isotropic": 26.6, "principal_values": [-11.7, -10.8, 102.2]}, {"atom": "Al106", "isotope": "Al-27", "isotropic": -37.6, "principal_values": [-41.5, -38.2, -33.3]}, {"atom": "Al98", "isotope": "Al-27", "isotropic": -35.2, "principal_values": [-37.1, -35.2, -33.4]}, {"atom": "Al92", "isotope": "Al-27", "isotropic": -18.6, "principal_values": [-20.8, -20.0, -14.8]}], "localised_orbitals": [{"eV": 0.37, "spin": "down", "filling": 0.0, "share_on_the_near_atoms": 0.9, "largest_shares": {"N221": 0.68}}], "included_correction_for_periodic_images_eV": -0.02}, {"charge": "−1", "net_spin_moment_mu_B": 0, "atoms": [{"atom": "N221", "bonds_angstrom": {"Al98": 1.75, "Al106": 1.752, "Al92": 1.902}, "bond_angles_degrees": [95.1, 116.0, 128.3], "iao_charge": -1.16}, {"atom": "Al106", "bonds_angstrom": {"N221": 1.752, "O184": 1.782, "O116": 1.796, "Se30": 2.625}, "bond_angles_degrees": [90.2, 96.0, 99.5, 102.6, 116.0, 145.7], "iao_charge": 1.13, "iao_charge_in_the_clean_stack": 1.32}, {"atom": "O191", "bonds_angstrom": {"Al78": 1.8, "Al110": 1.839, "Al109": 1.86}, "bond_angles_degrees": [90.1, 109.4, 157.3], "iao_charge": -0.91, "iao_charge_in_the_clean_stack": -0.87}], "new_bonds_angstrom": {"Se30–Al106": 2.63, "Al85–O114": 1.93, "Al92–N221": 1.9, "Al98–N221": 1.75, "Al106–N221": 1.75}, "broken_bonds_angstrom": {"Al106–O191": 2.71}, "largest_move_of_a_host_atom_angstrom": {"within 5 Å": 0.96, "beyond": 0.87}, "included_correction_for_periodic_images_eV": 0.12, "near_atoms_angstrom": {"N221": [-0.03, 0.01, -0.09], "Al98": [-0.46, 1.32, 0.99], "Al106": [1.57, -0.61, -0.45], "Al92": [-0.77, -1.7, 0.33], "O116": [0.97, -2.29, -0.28], "O193": [-1.09, 0.68, 2.5], "O208": [-0.32, -2.03, 2.09], "O114": [-2.53, -1.42, 0.52], "O128": [-1.75, 2.4, 0.33], "O176": [0.53, 2.69, 1.53], "O184": [3.33, -0.37, -0.23], "Al94": [-0.23, -0.73, 3.37], "Se30": [1.58, -0.27, -3.06], "Se18": [-1.75, -0.26, -3.02], "O191": [2.64, -1.5, 1.87], "Al78": [1.78, -2.9, 1.13], "O156": [2.95, 2.39, 0.35], "Al110": [3.11, -0.31, 3.19], "Al109": [4.08, -1.78, 0.74]}}], "higher_forms_with_the_passivant": {"charge +1": {"r²SCAN": [{"eV_higher": 0.23, "net_spin_moment_mu_B": 0, "new_bonds_angstrom": {"Al98–O114": 2.14, "Al98–N221": 1.88, "Al106–O156": 1.83, "Al106–N221": 1.77, "O116–N221": 1.57}, "broken_bonds_angstrom": {"Al106–O116": 2.61}}, {"eV_higher": 0.57, "net_spin_moment_mu_B": 0, "new_bonds_angstrom": {"Al98–N221": 1.82, "Al106–N221": 1.77}}]}, "charge 0": {"HSE06": [{"eV_higher": 0.04, "net_spin_moment_mu_B": 1, "new_bonds_angstrom": {"Al51–O175": 1.87, "Al85–O114": 1.98, "Al92–N221": 2.05, "Al98–N221": 1.81, "Al106–N221": 1.83}, "broken_bonds_angstrom": {"Al51–O172": 2.54}}], "r²SCAN": [{"eV_higher": 0.08, "net_spin_moment_mu_B": 1, "new_bonds_angstrom": {"Al98–N221": 1.79, "Al106–N221": 1.76}}, {"eV_higher": 0.13, "net_spin_moment_mu_B": 1, "new_bonds_angstrom": {"Al92–N221": 2.01, "Al98–N221": 1.79, "Al106–N221": 1.78}}]}, "charge −1": {"HSE06": [{"eV_higher": 0.05, "net_spin_moment_mu_B": 0, "new_bonds_angstrom": {"Se30–Al106": 2.75, "Al51–O175": 2.06, "Al68–O122": 2.28, "Al85–O114": 2.05, "Al87–O205": 1.98, "Al92–N221": 1.87, "Al96–O198": 2.19, "Al98–N221": 1.77, "Al106–O156": 1.84, "Al106–N221": 1.76}, "broken_bonds_angstrom": {"Al49–O164": 2.65, "Al92–O115": 3.42, "Al103–O205": 2.36, "Al105–O198": 2.39, "Al106–O116": 3.52, "Al106–O191": 3.02, "Al110–O205": 2.66}}], "r²SCAN": [{"eV_higher": 0.05, "net_spin_moment_mu_B": 0, "new_bonds_angstrom": {"Al85–O114": 1.95, "Al92–N221": 1.91, "Al98–N221": 1.75, "Al106–N221": 1.76}}, {"eV_higher": 0.18, "net_spin_moment_mu_B": 0, "new_bonds_angstrom": {"Se30–Al98": 2.73, "Al92–N221": 1.91, "Al98–O156": 1.84, "Al98–O184": 1.8, "Al98–N221": 1.73, "Al106–O114": 2.02, "Al106–O128": 1.8, "Al106–O176": 2.04, "Al106–O193": 1.8, "Al106–N221": 1.79}, "broken_bonds_angstrom": {"Al74–O200": 2.87, "Al98–O128": 4.27, "Al98–O176": 3.05, "Al98–O193": 4.2, "Al106–O116": 4.17, "Al106–O184": 4.65, "Al106–O191": 4.37}}, {"eV_higher": 0.36, "net_spin_moment_mu_B": 0, "new_bonds_angstrom": {"Al92–N221": 1.9, "Al98–O114": 2.17, "Al98–N221": 1.78, "Al106–O156": 1.9, "Al106–N221": 1.73}, "broken_bonds_angstrom": {"Al106–O116": 3.41}}]}}, "charges_tried_and_not_held_with_the_passivant": {"r²SCAN": {"+3": "a hole lay in the stack's own filled states, wholly or in part", "+2": "a hole lay in the stack's own filled states, wholly or in part"}}, "run_times": ["r²SCAN relaxation in our DFT code (220 atoms): 133 s on 16 vCPUs (AMD EPYC).", "search of the defect's forms with the learned potential PET-MAD, 4 runs (219 to 220 atoms): 217 to 505 s each on 16 vCPUs (AMD EPYC, Intel Xeon).", "r²SCAN single point with a search for lower states in our DFT code (220 atoms): 331 s on 16 vCPUs (AMD EPYC).", "r²SCAN rough single points on the proposed forms in our DFT code, 12 runs (219 to 220 atoms): 57 to 193 s each on 16 vCPUs (AMD EPYC 9755, Intel Xeon 6975P-C).", "r²SCAN relaxation in our DFT code, 51 runs (219 to 220 atoms): 16 to 32 s each on one H100.", "relaxations with a learned potential, and not DFT, 12 runs (219 to 220 atoms): 6 to 20 s each on one shared H100.", "r²SCAN single point with a search for lower states in our DFT code, 6 runs (219 to 220 atoms): 15 to 20 s each on one H100.", "HSE06 relaxation in our DFT code (220 atoms): 34 s on one H200.", "HSE06 single point with a search for lower states in our DFT code (220 atoms): 45 s on one H200.", "HSE06 relaxation in our DFT code, 10 runs (219 to 220 atoms): 19 to 45 s each on one H100.", "HSE06 single point with a search for lower states in our DFT code, 6 runs (219 to 220 atoms): 40 to 49 s each on one H100.", "HISS single point with a search for lower states in our DFT code, 7 runs (219 to 220 atoms): 60 to 72 s each on one H100.", "TASK single point with a search for lower states in our DFT code, 6 runs (219 to 220 atoms): 15 to 20 s each on one H100.", "TASK single point with a search for lower states in our DFT code (220 atoms): 304 s on 16 vCPUs (AMD EPYC)."]}